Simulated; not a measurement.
{"formula": "Tl6TaVS8", "space_group": "P-43m", "property": "orbital make-up of the electronic states", "method": {"name": "r²SCAN+rVV10, with Löwdin's projections of the states", "program": "our DFT code", "known_error": "In our tests on 61 crystals, our DFT code and VASP agreed within 0.05 eV on a centre and 1 point on a share nine times in ten, but another choice of orbitals often changes a share by 10 to 60% of itself, and typically moves a centre by 0.1 eV, or by 0.3 for an early metal's d and 0.7 for a metal's p."}, "notes": ["Our DFT code projects the states on free atoms' orbitals, made orthogonal by Löwdin's method, and our own script averages over energy, so counts and shares are approximate.", "A shell's centre is the mean energy of the middle 80% of its filled states, over all its element's atoms, and its marks are the means around their 10% and 90% points. Its count includes its share of the bonds, so a formally empty shell has one too.", "Energies are from the valence-band top, and states are counted down to −17 eV. A shell may have gaps between its marks, so its centre is a mean and needn't be a level. Weight in a distant band can pull a mark far out, and the centre too.", "The shares of the highest filled and the lowest empty state are means over any states that are degenerate with them. Those within 0.3 eV can differ, since a flatter band nearby can outweigh that state.", "The rest of the states lies in shells that aren't named, such as most elements' outer s, or in no orbital, as between the atoms. Most metals' empty p shells aren't projected on, so their neighbours' counts and shares take in part of that weight.", "These states are calculated without spin–orbit coupling, which would split Ta 5d and Tl 6p.", "The remaining notes are on the crystal's structure and ground state.", "The gap in r²SCAN+rVV10 is typically 20 to 30% too narrow, by our tests."], "values": {"filled_shells": {"Tl 6s": {"electrons_per_atom": 1.8, "centre_eV": -3.57, "lower_mark_eV": -5.3, "upper_mark_eV": -0.3}, "Tl 6p": {"electrons_per_atom": 1.0, "centre_eV": null, "lower_mark_eV": null, "upper_mark_eV": -0.8}, "Ta 5d": {"electrons_per_atom": 3.6, "centre_eV": null, "lower_mark_eV": null, "upper_mark_eV": -0.5}, "V 3d": {"electrons_per_atom": 3.7, "centre_eV": -1.72, "lower_mark_eV": null, "upper_mark_eV": -0.4}, "S 3p": {"electrons_per_atom": 4.5, "centre_eV": -1.59, "lower_mark_eV": -3.6, "upper_mark_eV": -0.3}}, "shares_within_0.3_eV_of_the_valence_band_top_percent": {"S 3p": 68, "Tl 6s": 19, "Ta 5d": 5, "V 3d": 4, "Tl 6p": 2, "the rest": 2}, "shares_within_0.3_eV_of_the_conduction_band_bottom_percent": {"V 3d": 67, "S 3p": 19, "Tl 6p": 10, "Tl 6s": 1, "the rest": 3}, "shares_of_the_highest_filled_state_percent": {"S 3p": 75, "Tl 6s": 17, "V 3d": 2, "Ta 5d": 1, "Tl 6p": 1, "the rest": 3}, "shares_of_the_lowest_empty_state_percent": {"V 3d": 72, "S 3p": 15, "Tl 6p": 11, "the rest": 2}}, "structure": {"cell": {"a": 7.579}, "sites": [["Tl", "3c", 0, 0.5, 0.5], ["Tl", "3d", 0.5, 0, 0], ["Ta", "1a", 0, 0, 0], ["V", "1b", 0.5, 0.5, 0.5], ["S", "4e", 0.1733, 0.1733, 0.1733], ["S", "4e", 0.6643, 0.6643, 0.6643]], "relaxed_in": "r²SCAN+rVV10", "starting_structure": "a calculated one from the Materials Project"}, "ground_state": {"method": "r²SCAN+rVV10", "program": "our DFT code", "energy_above_hull_meV_per_atom": 2, "magnetic_order": "none"}, "notes_on_the_results": {"notes": ["Part of Tl 6p lies far down, among the s bands, which pull its lower mark down to −11.7 eV, and can pull its centre too, which comes out at −3.89 eV, so neither is given as a value.", "Part of Ta 5d lies far down, among the s bands, which pull its lower mark down to −9.0 eV, and can pull its centre too, which comes out at −2.54 eV, so neither is given as a value.", "Part of V 3d lies far down, among the s bands, which pull its lower mark down to −5.4 eV, so that isn't given as a value."]}, "run_times": {"this_property": ["Our DFT code, r²SCAN+rVV10 single point with density of states (16 atoms, 4×4×4 k-mesh, 8×8×8 k-mesh for the density of states): 45 s on 16 vCPUs (Intel Xeon)."]}}